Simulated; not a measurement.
{"material": "RuAl(110) on VB(111) (CrB structure)", "family": "metal films on borides", "design": {"metal": "RuAl(110)", "substrate": "VB(111)"}, "interface": "RuAl(110) on VB(111) (CrB structure)", "metal_structure": "caesium chloride", "model": "A clean film on a clean face, at 0 K. It is strained to a common cell with at least six of its atoms to a layer, and never to a smaller one or a multiple of that, even where the two lattices match, so it usually meets the face at many different sites. The work of adhesion is the work to part them, or twice the metal's surface energy if that is less. The contact angle follows from it by the Young–Dupré equation.", "method": "r²SCAN+rVV10 with PAW at 450 eV, in the DFT code. The learned potential PET-MAD searched for the face's reconstruction and the film's placing, and DFT relaxed the lowest that it found, with the ceramic's lower half held and the film's outer layers rigid. There is no dipole correction. Each material's crystal and surface energy, and an insulator's band edges, were calculated once beforehand, and aren't among this design's timed runs.", "check_against_measurements": {"summary": "The work of adhesion was compared with published wetting, mostly read at second hand (Samsonov 1973, Passerone 2006 and 2007, and others). Nearly all is of liquid drops, whose works were divided by 0.78, the median ratio of the liquids' measured tensions to the calculated surface energies. On 18 pairs, changes were 1.21 J/m² off, against 1.36 for predicting none. All 18 were calculated to wet fully, though 13 were measured at over 90°, perhaps on oxidised faces. Each value is then twice the metal's surface energy, whatever the substrate. With one disputed pair, Cu on TiB₂, the method is no better than predicting no change. The height is unchecked. Those pairs are all on TiB₂, ZrB₂ and HfB₂, so the other borides are unchecked, as are films of Sb, Bi and compounds.", "properties": {"work of adhesion": {"bar": "missed, with an error in a change of 1.21 J/m² where at most 0.45 was allowed, and 55% of signs right where 80% were needed", "least_change_taken_as_resolved": "1.3 J/m²"}}}, "warnings": ["The film is perfectly ordered, and none of its elements is let gather at a face. Its contact angle is only formal."], "work_of_adhesion_J_per_m2": 4.69, "work_to_part_J_per_m2": 4.69, "work_to_part_before_sides_relax_J_per_m2": 5.5, "work_to_part_by_PET_MAD_J_per_m2": 4.22, "given_back_as_sides_relax_J_per_m2": {"film": 0.65, "ceramic": 0.16}, "contact_angle_degrees": 43, "metal_surface_energy_J_per_m2": 2.7, "ceramic_surface_energy_mean_of_both_faces_J_per_m2": 3.82, "first_layer_above_highest_ceramic_atom_angstrom": 1.74, "first_layer_to_nearest_ceramic_atom": {"Al–B": {"least_angstrom": 2.17, "mean_angstrom": 2.47, "film_atoms": 4, "film_atoms_near_the_least": 3, "near_means_within_angstrom": 0.35}, "Al–V": {"least_angstrom": 2.44, "mean_angstrom": 2.61, "film_atoms": 4, "film_atoms_near_the_least": 4, "near_means_within_angstrom": 0.35}, "Ru–B": {"least_angstrom": 2.14, "mean_angstrom": 2.25, "film_atoms": 4, "film_atoms_near_the_least": 4, "near_means_within_angstrom": 0.35}, "Ru–V": {"least_angstrom": 2.49, "mean_angstrom": 2.64, "film_atoms": 4, "film_atoms_near_the_least": 4, "near_means_within_angstrom": 0.35}}, "in_the_top_angstrom_of_a_cell_of_the_bare_face": "2 B and 2 V", "area_angstrom2": 52.4, "film_principal_strains": [0.0653, -0.0182], "angle_as_laid_between_film_shortest_in_plane_bond_and_face_shortest_repeat_degrees": 52.3, "k_mesh": [5, 3, 1], "crystals": ["VB is indexed in Cmcm, with a = 3.025 Å, b = 7.993 Å, c = 2.954 Å, as DFT relaxed it. It started from the Crystallography Open Database's entry 2107291, which PET-MAD relaxed first.", "RuAl is indexed in Pm-3m, with a = 2.977 Å, as DFT relaxed it. It started from the Crystallography Open Database's entry 1527371, which PET-MAD relaxed first."], "structure_relaxed_by_PET_MAD": {"cell_angstrom": [[-3.203, 4.091, 0.0], [-6.415, -8.181, 0.0], [0.0, 0.0, 27.998]], "elements": ["B", "B", "B", "V", "V", "V", "V", "V", "V", "B", "B", "B", "B", "B", "B", "V", "V", "V", "V", "V", "V", "B", "B", "B", "B", "B", "B", "V", "V", "V", "V", "V", "V", "B", "B", "B", "B", "B", "B", "V", "V", "V", "V", "V", "V", "B", "B", "B", "B", "B", "B", "V", "V", "V", "V", "V", "V", "B", "B", "B", "Al", "Al", "Al", "Al", "Ru", "Ru", "Ru", "Ru", "Al", "Al", "Al", "Al", "Ru", "Ru", "Ru", "Ru", "Al", "Al", "Al", "Al", "Ru", "Ru", "Ru", "Ru", "Al", "Al", "Al", "Al", "Ru", "Ru", "Ru", "Ru"], "positions_angstrom": [[-5.313, -4.562, 5.5], [-3.172, 3.619, 5.5], [-4.243, -0.472, 5.5], [-5.368, -2.404, 5.672], [-6.438, -6.495, 5.672], [-4.297, 1.686, 5.672], [-7.436, -4.029, 6.098], [-2.092, 0.062, 6.098], [-3.163, -4.029, 6.098], [-7.548, -1.814, 6.079], [-2.204, 2.276, 6.079], [-3.275, -1.814, 6.079], [-8.468, -2.63, 7.49], [-3.124, 1.46, 7.49], [-4.195, -2.63, 7.49], [-5.376, -4.514, 7.68], [-3.235, 3.667, 7.68], [-4.306, -0.424, 7.68], [-6.374, -2.068, 8.067], [-7.444, -6.159, 8.067], [-2.1, -2.068, 8.067], [-7.543, -3.944, 8.267], [-2.199, 0.146, 8.267], [-3.27, -3.944, 8.267], [-4.208, -4.767, 9.541], [-8.481, -4.767, 9.541], [-3.137, -0.676, 9.541], [-5.378, -6.646, 9.714], [-3.236, 1.535, 9.714], [-4.307, -2.555, 9.714], [-5.305, -0.108, 10.136], [-6.369, -4.195, 10.142], [-1.026, -0.112, 10.124], [-6.471, -1.991, 10.311], [-7.535, -6.084, 10.294], [-2.2, -1.992, 10.292], [-7.406, -2.814, 11.614], [-2.059, 1.276, 11.574], [-3.148, -2.804, 11.579], [-4.299, -4.689, 11.796], [-8.56, -4.703, 11.776], [-3.233, -0.596, 11.759], [-5.325, -2.227, 12.221], [-6.366, -6.343, 12.178], [-4.238, 1.847, 12.17], [-5.415, -0.013, 12.359], [-6.459, -4.139, 12.374], [-1.12, -0.041, 12.328], [-6.322, -0.801, 13.736], [-7.364, -5.013, 13.691], [-2.03, -0.855, 13.641], [-7.492, -2.815, 13.866], [-2.164, 1.32, 13.762], [-3.255, -2.669, 13.782], [-5.268, -4.382, 14.194], [-3.13, 3.693, 14.105], [-4.173, -0.268, 14.129], [-5.386, -2.118, 14.425], [-6.415, -6.364, 14.353], [-4.36, 1.895, 14.38], [-9.107, -3.361, 16.358], [-8.267, -0.512, 16.615], [-9.76, -6.676, 16.275], [-13.828, -5.871, 16.342], [-10.667, -1.26, 15.916], [-6.638, -2.508, 16.197], [-11.566, -4.81, 15.846], [-12.265, -7.934, 15.954], [-11.102, -3.063, 18.301], [-10.313, 0.013, 18.342], [-11.828, -6.182, 18.276], [-12.634, -9.209, 18.368], [-8.708, -2.053, 18.383], [-14.24, -7.155, 18.401], [-9.494, -5.102, 18.222], [-13.438, -4.13, 18.231], [-9.067, -3.586, 20.393], [-8.264, -0.518, 20.393], [-9.87, -6.654, 20.393], [-13.876, -5.631, 20.393], [-10.668, -1.54, 20.393], [-6.662, -2.563, 20.393], [-11.471, -4.608, 20.393], [-12.274, -7.676, 20.393], [-11.07, -3.074, 22.498], [-10.267, -0.006, 22.498], [-11.873, -6.142, 22.498], [-12.676, -9.21, 22.498], [-8.665, -2.052, 22.498], [-14.277, -7.165, 22.498], [-9.468, -5.12, 22.498], [-13.474, -4.097, 22.498]]}, "structure_relaxed_by_DFT": {"cell_angstrom": [[-3.203, 4.091, 0.0], [-6.415, -8.181, 0.0], [0.0, 0.0, 27.998]], "elements": ["B", "B", "B", "V", "V", "V", "V", "V", "V", "B", "B", "B", "B", "B", "B", "V", "V", "V", "V", "V", "V", "B", "B", "B", "B", "B", "B", "V", "V", "V", "V", "V", "V", "B", "B", "B", "B", "B", "B", "V", "V", "V", "V", "V", "V", "B", "B", "B", "B", "B", "B", "V", "V", "V", "V", "V", "V", "B", "B", "B", "Al", "Al", "Al", "Al", "Ru", "Ru", "Ru", "Ru", "Al", "Al", "Al", "Al", "Ru", "Ru", "Ru", "Ru", "Al", "Al", "Al", "Al", "Ru", "Ru", "Ru", "Ru", "Al", "Al", "Al", "Al", "Ru", "Ru", "Ru", "Ru"], "positions_angstrom": [[-5.313, -4.562, 5.5], [-3.172, 3.619, 5.5], [-4.243, -0.472, 5.5], [-5.368, -2.404, 5.672], [-6.438, -6.495, 5.672], [-4.297, 1.686, 5.672], [-7.436, -4.029, 6.098], [-2.092, 0.062, 6.098], [-3.163, -4.029, 6.098], [-7.548, -1.814, 6.079], [-2.204, 2.276, 6.079], [-3.275, -1.814, 6.079], [-8.468, -2.63, 7.49], [-3.124, 1.46, 7.49], [-4.195, -2.63, 7.49], [-5.376, -4.514, 7.68], [-3.235, 3.667, 7.68], [-4.306, -0.424, 7.68], [-6.374, -2.068, 8.067], [-7.444, -6.159, 8.067], [-2.1, -2.068, 8.067], [-7.543, -3.944, 8.267], [-2.199, 0.146, 8.267], [-3.27, -3.944, 8.267], [-4.208, -4.767, 9.541], [-8.481, -4.767, 9.541], [-3.137, -0.676, 9.541], [-5.378, -6.646, 9.714], [-3.236, 1.535, 9.714], [-4.307, -2.555, 9.714], [-5.304, -0.107, 10.128], [-6.366, -4.192, 10.133], [-1.026, -0.108, 10.114], [-6.47, -1.988, 10.312], [-7.537, -6.08, 10.295], [-2.201, -1.989, 10.298], [-7.403, -2.814, 11.601], [-2.061, 1.279, 11.57], [-3.15, -2.803, 11.575], [-4.304, -4.692, 11.777], [-8.56, -4.698, 11.773], [-3.235, -0.592, 11.762], [-5.321, -2.222, 12.203], [-6.361, -6.344, 12.155], [-4.241, 1.848, 12.159], [-5.422, -0.015, 12.343], [-6.459, -4.138, 12.344], [-1.127, -0.036, 12.306], [-6.335, -0.799, 13.736], [-7.354, -5.013, 13.66], [-2.03, -0.841, 13.627], [-7.469, -2.822, 13.832], [-2.153, 1.328, 13.763], [-3.24, -2.66, 13.776], [-5.272, -4.38, 14.167], [-3.108, 3.709, 14.073], [-4.179, -0.252, 14.117], [-5.378, -2.124, 14.424], [-6.391, -6.359, 14.343], [-4.348, 1.919, 14.363], [-9.136, -3.361, 16.334], [-8.3, -0.493, 16.591], [-9.779, -6.662, 16.258], [-13.822, -5.876, 16.313], [-10.686, -1.236, 15.866], [-6.666, -2.49, 16.168], [-11.572, -4.765, 15.83], [-12.29, -7.971, 15.939], [-11.118, -3.063, 18.285], [-10.331, 0.015, 18.307], [-11.845, -6.171, 18.263], [-12.655, -9.2, 18.332], [-8.722, -2.043, 18.346], [-14.259, -7.148, 18.371], [-9.506, -5.097, 18.194], [-13.46, -4.128, 18.194], [-9.083, -3.58, 20.347], [-8.28, -0.512, 20.347], [-9.886, -6.648, 20.347], [-13.892, -5.625, 20.347], [-10.684, -1.535, 20.348], [-6.679, -2.557, 20.348], [-11.487, -4.603, 20.348], [-12.29, -7.671, 20.348], [-11.086, -3.069, 22.452], [-10.283, -0.001, 22.452], [-11.889, -6.137, 22.452], [-12.692, -9.205, 22.452], [-8.682, -2.046, 22.453], [-14.293, -7.159, 22.453], [-9.485, -5.114, 22.453], [-13.49, -4.091, 22.453]]}, "run_times": ["search of a film's placings with PET-MAD (92 atoms): 58 s on 16 vCPUs (AMD EPYC).", "r²SCAN+rVV10 relaxation of a slab, 5 runs (32 to 92 atoms): 68 to 341 s each on 16 vCPUs (AMD EPYC, Intel Xeon)."]}